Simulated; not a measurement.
{"formula": "KBeInF6", "space_group": "P2_1/m", "property": "electric field gradients and quadrupole couplings", "method": {"name": "r²SCAN", "program": "dft", "known_error": "In our tests on 74 crystals, 83 quadrupole couplings of various elements lay typically 10% from the measured ones, and within 25% four times in five, though small ones can be far off."}, "notes": ["The gradients are for atoms at rest. Vzz is the tensor's principal value of largest size. A coupling is the size of eQVzz/h, for the isotope's tabulated quadrupole moment Q (Stone, IAEA, INDC(NDS)-0833, 2021). A site's number counts its element's sites in the structure's order.", "Spin–orbit coupling is left out, which can move the gradients at and beside In. In our tests it moved some heavy elements' by next to nothing, and Bi's in Bi₂Se₃ by over half.", "The remaining notes are on the crystal's structure and ground state.", "The gap of a halide in r²SCAN is typically 25 to 35% too narrow, by our tests."], "caution": "Some of these results are doubtful; see the notes after them.", "values": {"sites": {"K": {"Vzz_1e21_V_per_m2": 0.68, "asymmetry": 0.38, "isotope": "39K", "quadrupole_coupling_size_MHz": 0.995, "highest_NQR_line_MHz": 0.509}, "Be": {"Vzz_1e21_V_per_m2": -0.168, "asymmetry": 0.99, "isotope": "9Be", "quadrupole_coupling_size_MHz": 0.215, "highest_NQR_line_MHz": 0.124}, "In": {"Vzz_1e21_V_per_m2": 5.06, "asymmetry": 0.81, "Vzz_axis": "at 59° to its shortest bond (to F)", "isotope": "115In", "quadrupole_coupling_size_MHz": 94.4, "highest_NQR_line_MHz": 14.9}, "F1": {"Vzz_1e21_V_per_m2": 9.76, "asymmetry": 0.33}, "F2": {"Vzz_1e21_V_per_m2": 6.5, "asymmetry": 0.19}, "F3": {"Vzz_1e21_V_per_m2": 10.7, "asymmetry": 0.1}, "F4": {"Vzz_1e21_V_per_m2": 6.76, "asymmetry": 0.78}}}, "structure": {"cell": {"a": 6.401, "b": 5.564, "c": 6.676, "beta": 112.72}, "sites": [["K", "2e", 0.0611, 0.25, 0.203], ["Be", "2e", 0.764, 0.25, 0.5384], ["In", "2e", 0.3956, 0.25, 0.8235], ["F", "2e", 0.5449, 0.25, 0.5787], ["F", "2e", 0.9756, 0.25, 0.7514], ["F", "4f", 0.2258, 0.5253, 0.5989], ["F", "4f", 0.3274, 0.0024, 0.0403]], "relaxed_in": "r²SCAN", "starting_structure": "a guess, made by putting other elements into another crystal's structure, and relaxing or resizing it with learned potentials"}, "ground_state": {"method": "r²SCAN", "program": "dft", "energy_above_hull_meV_per_atom": 0, "magnetic_order": "none"}, "notes_on_the_results": {"notes": ["By Löwdin's projections, In's p orbital along the axis of Vzz holds 0.32 electrons, and the two across it 0.33 each on average. These counts move charge from anions to cations, so they compare only between sites with like neighbours, and to about 0.03 electron. In our tests an imbalance of under 0.2 electron followed the gradient poorly.", "Where the asymmetry is near 1, Vzz's sign and axis say little."]}, "run_times": {"this_property": ["r²SCAN single point with electric field gradients (18 atoms, 180 k-points): 7 s on 16 vCPUs (Intel Xeon).", "r²SCAN single point (18 atoms, 180 k-points): 9 s on 16 vCPUs (Intel Xeon).", "Together these used 4.3 vCPU-minutes."]}}